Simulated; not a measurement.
{"formula": "Li2MnNpO6", "space_group": "P1", "property": "relaxed structure and formation energy", "method": {"name": "r²SCAN+U (U = 1.7 eV on Mn and 1 eV on Np)", "program": "dft", "known_error": "On 18 oxides and halides of Np and Pu in our tests, each left out of the fit of its elements' energies, it missed measured formation enthalpies by 0.04 eV per atom on average, but, partly against estimated enthalpies, it put some halides 0.05 to 0.27 too low."}, "notes": ["A learned potential took the relaxation's first steps, and DFT finished it. No distortion of lower symmetry was looked for, except any that an order of spins or orbitals brings, so the crystal may be unstable against one.", "The values with spin–orbit coupling rest on a further run, with no atom moved and the spins started along c. All the others leave it out.", "The hull is built from a list of measured and predicted phases of these elements, in the same method. Most of those were relaxed by a learned potential and then loosely by DFT, which in a few left the potential's cell as it was.", "The energies of the metals with a U, and of O₂, F₂ and Cl₂, each have a shift that is fitted to measured formation enthalpies.", "A label such as Li1 counts that element's sites, in the structure's order.", "The formation energy is relative to bcc Li, Mn's fitted energy, Np's fitted energy and O₂'s fitted energy.", "Our list of phases has no other structure of this formula, so none was compared.", "Neptunium has no stable isotope, so this crystal is radioactive.", "The formation energy isn't corrected for spin–orbit coupling.", "In our tests on oxides, the gap in r²SCAN with a U missed measured ones by 0.5 eV on average, and was about as often too wide as too narrow.", "With spin–orbit coupling a gap in r²SCAN+U is usually too narrow, so it needn't be nearer the real one than the gap without.", "r²SCAN+U can choose the wrong magnetic order, or give one to a crystal that really has none."], "caution": "Some of these results are doubtful; see the notes after them.", "values": {"formation_energy_eV_per_atom": -2.329, "energy_above_hull_meV_per_atom": 141, "band_gap_eV": 0.97, "gap_is_direct": false, "least_direct_gap_eV": 0.99, "density_g_per_cm3": 6.1, "volume_Å3_per_atom": 10.95, "magnetic_order": "ferromagnetic", "kind_of_order_is_decided_in_this_method": true, "net_moment_μB_per_formula_unit": 4.0, "band_gap_with_spin_orbit_eV": 0.77, "dimensions_of_bonding": 3, "is_polar": true, "nearest_neighbours_Å": {"Np–O": 1.89, "Mn–O": 1.9, "Li–O": 1.95}, "neighbours": {"Li1": "6 O (5 at 1.95 to 2.42 and 1 at 2.74 Å) [LiO₆ octahedron, uneven bonds, angles 65 to 120°; 2 more O at 3.23 to 3.24 Å]", "Li2": "6 O at 1.96 to 2.45 Å [LiO₆ octahedron, uneven bonds, angles 70 to 115°]", "Mn": "6 O (4 at 1.90 to 1.92 and 2 at 2.32 to 2.33 Å) [MnO₆ octahedron, uneven bonds, angles 86 to 95°]", "Np": "6 O at 1.89 to 2.09 Å [NpO₆ octahedron, uneven bonds, angles 86 to 94°]", "O1 and O3": "1 Mn at 1.91 to 1.92 Å, 2 Li (1 at 1.95 to 1.97 and 1 at 2.21 to 2.37 Å) and 1 Np at 2.08 Å", "O2": "1 Mn at 1.91 Å, 2 Li at 2.01 and 2.18 Å and 1 Np at 2.09 Å", "O4": "1 Mn at 1.90 Å, 2 Li at 1.96 and 2.74 Å and 1 Np at 2.06 Å", "O5 and O6": "1 Np at 1.89 to 1.90 Å, 2 Li (1 at 2.03 and 1 at 2.42 to 2.45 Å) and 1 Mn at 2.32 to 2.33 Å"}, "shortest_distances_of_other_pairs_Å": {"Li–Mn": 2.91, "Li–Np": 3.01, "Li–Li": 3.54, "Mn–Np": 3.71}, "lowest_mixture_of_other_formulas": [{"formula": "Li4Mn5O12", "space_group": "C2/c", "share_of_atoms": 0.42, "formation_energy_eV_per_atom": -2.07, "structure_is_from": "the Materials Project"}, {"formula": "Li2NpO4", "space_group": "Pnma", "share_of_atoms": 0.42, "formation_energy_eV_per_atom": -2.728, "structure_is_by_analogy": true}, {"formula": "NpO3", "space_group": "I4/mcm", "share_of_atoms": 0.16, "formation_energy_eV_per_atom": -2.846, "structure_is_by_analogy": true}], "energy_above_that_mixture_meV_per_atom": 141}, "structure": {"cell": {"a": 5.122, "b": 5.16, "c": 5.461, "alpha": 61.96, "beta": 89.32, "gamma": 62.82}, "sites": [["Li", "1a", 0, 0, 0], ["Li", "1a", 0.4229, 0.0409, 0.479], ["Mn", "1a", 0.2423, 0.4514, 0.8489], ["Np", "1a", 0.7415, 0.4521, 0.351], ["O", "1a", 0.0323, 0.2879, 0.1205], ["O", "1a", 0.1235, 0.3019, 0.634], ["O", "1a", 0.361, 0.5626, 0.0995], ["O", "1a", 0.4828, 0.5877, 0.608], ["O", "1a", 0.6639, 0.9047, 0.1327], ["O", "1a", 0.8216, 0.9996, 0.5919]], "relaxed_in": "r²SCAN+U (U = 1.7 eV on Mn and 1 eV on Np)", "before_relaxation": {"source": "a calculated one from the Alexandria database", "space_group": "P1", "cell": {"a": 5.185, "b": 5.253, "c": 5.525, "alpha": 62.09, "beta": 89.38, "gamma": 62.48}, "sites": [["Li", "1a", 0, 0, 0], ["Li", "1a", 0.434, 0.0393, 0.4745], ["Mn", "1a", 0.2463, 0.4529, 0.8472], ["Np", "1a", 0.7476, 0.451, 0.3514], ["O", "1a", 0.034, 0.2921, 0.1205], ["O", "1a", 0.1254, 0.3037, 0.631], ["O", "1a", 0.3713, 0.5592, 0.102], ["O", "1a", 0.4899, 0.5847, 0.6051], ["O", "1a", 0.6644, 0.9062, 0.1351], ["O", "1a", 0.8335, 0.996, 0.5948]]}}, "notes_on_the_results": {"notes": ["Through its 6 O, Li1 shares a face with 1 Np, edges with 3 Mn, and corners with 6 Li (Li–O–Li 115 to 128°) and 3 Np. Through its 6 O, Li2 shares a face with 1 Mn, edges with 3 Np, and corners with 6 Li (Li–O–Li 115 to 128°) and 3 Mn. Through its 6 O, Mn shares a face with 1 Li, edges with 3 Li, and corners with 3 Li and 6 Np. Through its 6 O, Np shares a face with 1 Li, edges with 3 Li, and corners with 3 Li and 6 Mn.", "Occupations of the d and f shells' natural orbitals, out of 1 for each spin, with U = 1.7 eV on Mn and 1 eV on Np: Mn, majority 0.99 × 3, 0.96, 0.47 and minority 0.26, 0.12, 0.10, 0.07 × 2; Np, majority 0.53, 0.36, 0.34, 0.26, 0.24, 0.20, 0.01 and minority 0.48, 0.32, 0.30, 0.21, 0.19, 0.15, 0.01.", "The electrons with a U may settle in several states, and this is the lowest that a search found in this cell.", "The band gap is indirect, from the zone-boundary point k = (0, 0.5, 0) to the zone-boundary point k = (0.5, 0, 0). Both edges of the gap belong to the majority spin. The least direct gap within one spin lies at the zone-boundary point k = (0, 0.5, 0). Here k is in the reciprocal axes of the conventional cell."]}, "run_times": {"relaxation_and_ground_state": ["The learned potential PET-OMat, first guess at the structure, which DFT may not use (10 atoms): 8 s on 4 vCPUs (AMD EPYC).", "r²SCAN+U single point, 10 runs (10 atoms, spin-polarised): from 32 s (48 k-points, light settings) to 62 s (100 k-points) on 4 vCPUs (Intel Xeon), summing to 7.9 min.", "r²SCAN+U single point, 13 runs (spin-polarised): from 11 s (20 atoms, 45 k-points, light settings) to 4.5 min (40 atoms, 96 k-points) on 16 vCPUs, summing to 12 min.", "r²SCAN+U search for the lowest filling of the orbitals, 2 runs (10 atoms, 3×3×3 k-mesh, spin-polarised, light settings): 25 s to 1.8 min each on 4 vCPUs (Intel Xeon).", "r²SCAN+U relaxation (10 atoms, 100 k-points, spin-polarised, 8 steps): 38 s on 16 vCPUs (AMD EPYC).", "r²SCAN+U single point with band energies, 3 runs (10 atoms, spin-polarised): from 50 s (384 k-points, bands at 67 k-points) to 2.1 min (384 k-points, bands at 584 k-points) on 16 vCPUs (Intel Xeon), summing to 4.8 min.", "r²SCAN+U+SOC single point with band energies, 2 runs (10 atoms, 5×5×5 k-mesh): 2.0 min (bands at 17 k-points) and 8.3 min (with a search for the band edges over many further k-points) on 16 vCPUs (Intel Xeon).", "Together these used 8.1 vCPU-hours."]}}